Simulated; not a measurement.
{"formula": "Zn3Mn2Ta4O16", "space_group": "P1", "property": "relaxed structure and formation energy", "method": {"name": "r²SCAN+U (U = 1.7 eV on Mn)", "program": "dft", "known_error": "On oxides and halides with a U in our tests, it missed measured formation enthalpies by 0.03 eV per atom and volumes by 1% on average. Its competing phases and elements may have used any of our builds. Put on one zero, their energies agreed within 0.13 meV per atom in nine of ten, but about one magnetic run in fifty ended in another state."}, "notes": ["A learned potential took the relaxation's first steps, and DFT finished it. No distortion of lower symmetry was looked for, except any that an order of spins or orbitals brings, so the crystal may be unstable against one.", "The values with spin–orbit coupling rest on a further run, with no atom moved and the spins started along c. All the others leave it out.", "The hull is built from a list of measured and predicted phases of these elements, in the same method. Most of those were relaxed by a learned potential and then loosely by DFT, which in a few left the potential's cell as it was.", "The energies of the metals with a U, and of O₂, F₂ and Cl₂, each have a shift that is fitted to measured formation enthalpies.", "A label such as Zn1 counts that element's sites, in the structure's order.", "The formation energy is relative to hcp Zn, Mn's fitted energy, bcc Ta and O₂'s fitted energy.", "In our tests on oxides, the gap in r²SCAN with a U missed measured ones by 0.5 eV on average, and was about as often too wide as too narrow.", "r²SCAN+U can choose the wrong magnetic order, or give one to a crystal that really has none."], "caution": "Some of these results are doubtful; see the notes after them.", "values": {"formation_energy_eV_per_atom": -2.581, "energy_above_hull_meV_per_atom": 53, "band_gap_eV": 1.73, "gap_is_direct": false, "least_direct_gap_eV": 1.81, "density_g_per_cm3": 7.41, "volume_Å3_per_atom": 11.52, "magnetic_order": "ferrimagnetic", "kind_of_order_is_decided_in_this_method": true, "net_moment_μB_per_formula_unit": 0.0, "formation_energy_with_spin_orbit_eV_per_atom": -2.579, "band_gap_with_spin_orbit_eV": 1.72, "dimensions_of_bonding": 3, "is_polar": true, "nearest_neighbours_Å": {"Ta–O": 1.87, "Zn–O": 1.88, "Mn–O": 1.91}, "neighbours": {"Zn1": "6 O (4 at 1.88 to 2.12 and 2 at 2.76 to 2.79 Å) [1 more O at 3.14 Å]", "Zn2": "6 O (4 at 1.98 to 2.03 and 2 at 2.48 to 2.77 Å) [ZnO₆ octahedron, uneven bonds, angles 63 to 110°; 1 more O at 3.16 Å]", "Zn3": "5 O (4 at 1.94 to 2.03 and 1 at 2.71 Å) [1 more O at 2.81 Å]", "Mn1 and Mn2": "6 O (4 at 1.91 to 1.98 and 2 at 2.22 to 2.35 Å) [MnO₆ octahedron, uneven bonds, angles 80 to 100°]", "Ta1, Ta2, Ta3 and Ta4": "6 O at 1.87 to 2.23 Å [TaO₆ octahedron, uneven bonds, angles 74 to 106°]", "O1, O8 and O9": "2 Zn at 1.88 to 2.00 Å and 1 Ta at 1.87 to 1.89 Å", "O2": "3 Zn (1 at 1.93, 1 at 2.48 and 1 at 2.71 Å) and 2 Ta at 2.00 and 2.17 Å", "O3 and O7": "1 Ta at 1.94 to 2.02 Å and 2 Mn at 1.95 to 1.98 Å", "O4 and O5": "2 Ta at 1.97 to 2.05 Å and 1 Mn at 2.22 to 2.24 Å", "O6": "2 Zn at 1.94 and 2.76 Å and 2 Ta at 1.99 and 2.09 Å", "O10": "2 Ta at 1.93 and 1.97 Å (108° apart) and 2 Zn at 2.77 and 2.81 Å", "O11": "1 Mn at 1.97 Å and 2 Ta at 1.97 and 2.23 Å", "O12 and O13": "1 Ta at 1.90 Å and 2 Mn (1 at 1.91 to 1.92 and 1 at 2.28 to 2.35 Å)", "O14": "1 Mn at 1.91 Å and 2 Ta at 2.02 and 2.16 Å", "O15": "2 Ta at 1.97 and 2.08 Å and 1 Zn at 1.99 Å", "O16": "1 Ta at 1.99 Å and 3 Zn (2 at 2.03 and 1 at 2.12 Å)"}, "shortest_distances_of_other_pairs_Å": {"Zn–Zn": 2.82, "Mn–Mn": 3.0, "Zn–Ta": 3.05, "Ta–Ta": 3.15, "Mn–Ta": 3.49}, "lowest_mixture_of_other_formulas": [{"formula": "ZnTa2O6", "space_group": "Pbcn", "share_of_atoms": 0.72, "formation_energy_eV_per_atom": -2.892, "structure_is_from": "the Materials Project"}, {"formula": "ZnMn2O4", "space_group": "I4_1/amd", "share_of_atoms": 0.28, "formation_energy_eV_per_atom": -1.969, "structure_is_from": "the Materials Project"}], "energy_above_that_mixture_meV_per_atom": 53}, "structure": {"cell": {"a": 5.135, "b": 5.849, "c": 9.934, "alpha": 75.11, "beta": 89.55, "gamma": 87.63}, "sites": [["Zn", "1a", 0, 0, 0], ["Zn", "1a", 0.0468, 0.4444, 0.1183], ["Zn", "1a", 0.533, 0.1056, 0.1268], ["Mn", "1a", 0.0166, 0.2136, 0.5681], ["Mn", "1a", 0.5069, 0.9152, 0.5715], ["Ta", "1a", 0.0221, 0.8408, 0.3387], ["Ta", "1a", 0.5081, 0.2884, 0.8047], ["Ta", "1a", 0.5277, 0.5176, 0.3281], ["Ta", "1a", 0.9879, 0.6087, 0.8028], ["O", "1a", 0.1046, 0.717, 0.9543], ["O", "1a", 0.184, 0.2836, 0.9191], ["O", "1a", 0.1846, 0.0058, 0.4604], ["O", "1a", 0.2023, 0.5327, 0.4342], ["O", "1a", 0.3193, 0.599, 0.7025], ["O", "1a", 0.3373, 0.8338, 0.2211], ["O", "1a", 0.339, 0.1221, 0.6753], ["O", "1a", 0.3972, 0.3601, 0.2027], ["O", "1a", 0.6274, 0.0283, 0.9502], ["O", "1a", 0.6835, 0.4853, 0.9075], ["O", "1a", 0.6868, 0.7713, 0.4363], ["O", "1a", 0.7097, 0.2631, 0.4541], ["O", "1a", 0.8182, 0.876, 0.6799], ["O", "1a", 0.8415, 0.3635, 0.6955], ["O", "1a", 0.8445, 0.6372, 0.2244], ["O", "1a", 0.9106, 0.1128, 0.1823]], "relaxed_in": "r²SCAN+U (U = 1.7 eV on Mn)", "before_relaxation": {"source": "a calculated one from the Materials Project", "space_group": "P1", "cell": {"a": 5.209, "b": 5.92, "c": 10.091, "alpha": 75.3, "beta": 89.53, "gamma": 87.67}, "sites": [["Zn", "1a", 0, 0, 0], ["Zn", "1a", 0.053, 0.4429, 0.124], ["Zn", "1a", 0.5386, 0.103, 0.1324], ["Mn", "1a", 0.0198, 0.2102, 0.5719], ["Mn", "1a", 0.5116, 0.9141, 0.5744], ["Ta", "1a", 0.0273, 0.8376, 0.3417], ["Ta", "1a", 0.5091, 0.2901, 0.8072], ["Ta", "1a", 0.532, 0.5168, 0.3336], ["Ta", "1a", 0.9904, 0.605, 0.8054], ["O", "1a", 0.1023, 0.7121, 0.9583], ["O", "1a", 0.1846, 0.2821, 0.9184], ["O", "1a", 0.1861, 0.0033, 0.4636], ["O", "1a", 0.2065, 0.5318, 0.4372], ["O", "1a", 0.322, 0.5973, 0.7063], ["O", "1a", 0.3439, 0.832, 0.2278], ["O", "1a", 0.3455, 0.1212, 0.6783], ["O", "1a", 0.4042, 0.3607, 0.2071], ["O", "1a", 0.6268, 0.0324, 0.9539], ["O", "1a", 0.6839, 0.488, 0.9067], ["O", "1a", 0.6928, 0.7705, 0.4393], ["O", "1a", 0.7109, 0.2627, 0.458], ["O", "1a", 0.8255, 0.8727, 0.6832], ["O", "1a", 0.8438, 0.3606, 0.6994], ["O", "1a", 0.8486, 0.6343, 0.2305], ["O", "1a", 0.9184, 0.1095, 0.1855]]}}, "notes_on_the_results": {"notes": ["Through its 6 O, Zn1 shares a face with 1 Ta, edges with 4 Zn, and corners with 6 Ta. Through its 6 O, Zn2 shares a face with 1 Ta, edges with 3 Zn, and corners with 1 Zn (Zn–O–Zn 111°) and 6 Ta. Through its 5 O, Zn3 shares edges with 3 Zn and 1 Ta, and corners with 1 Zn (Zn–O–Zn 111°) and 5 Ta. Through its 6 O, each Mn shares edges with 2 Mn, and corners with 8 Ta. Through its 6 O, each Ta shares a face with 0 to 1 Zn, edges with 0 to 1 Zn and 2 Ta, and corners with 3 to 6 Zn and 4 Mn.", "No other structure of this formula was found to lie lower.", "Its opposed Mn moments are equal, as in an antiferromagnet, and it counts as ferrimagnetic only because no symmetry relates their sites.", "Occupations of the d shells' natural orbitals, out of 1 for each spin, with U = 1.7 eV on Mn: Mn1, majority 1.00, 0.99 × 2, 0.98, 0.44 and minority 0.24, 0.13, 0.08, 0.06 × 2; Mn2, majority 1.00, 0.99 × 2, 0.98, 0.44 and minority 0.24, 0.13, 0.08, 0.06 × 2.", "The electrons with a U may settle in several states, and this is the lowest that a search found in this cell.", "The band gap runs from the top of the valence bands at the zone-boundary point k = (0.5, 0, 0) in the spin of the positive moments to the bottom of the conduction bands at Γ in the other. The least direct gap within one spin lies at the zone-boundary point k = (0, 0, 0.5). Here k is in the reciprocal axes of the conventional cell."]}, "run_times": {"relaxation_and_ground_state": ["The learned potential PET-OMat, first guess at the structure, which DFT may not use (25 atoms): 14 s on 4 vCPUs (Intel Xeon).", "r²SCAN+U single point, 27 runs (spin-polarised): from 9 s (25 atoms, 36 k-points, light settings) to 1.8 min (50 atoms, 80 k-points) on 16 vCPUs, summing to 13 min.", "r²SCAN+U search for the lowest filling of the orbitals, 2 runs (25 atoms, 12 k-points, spin-polarised, light settings): 29 to 66 s each on 4 vCPUs (AMD EPYC).", "r²SCAN+U relaxation, 3 runs (spin-polarised): from 35 s (25 atoms, 36 k-points, 6 steps) to 75 s (50 atoms, 16 k-points, 7 steps) on 16 vCPUs (AMD EPYC), summing to 2.7 min.", "r²SCAN+U single point with band energies, 3 runs (25 atoms, spin-polarised): from 21 s (24 k-points, bands at 17 k-points) to 92 s (160 k-points, bands at 131 k-points) on 16 vCPUs (AMD EPYC), summing to 3.1 min.", "r²SCAN+U+SOC single point with band energies (25 atoms, 24 k-points, bands at 17 k-points): 47 s on 16 vCPUs (AMD EPYC).", "Together these used 5.4 vCPU-hours."]}}